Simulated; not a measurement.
{"formula": "GaS", "space_group": "P6_3/mmc", "property": "lattice thermal conductivity", "of": {"temperature_K": 600}, "method": {"name": "the phonons' Boltzmann equation with three-phonon, four-phonon and isotope scattering, and wave-like tunnelling between branches, on forces from r²SCAN+rVV10", "program": "The DFT code, phono3py 4.13 and FourPhonon 1.3, with our own scripts for the force constants", "known_error": "In our test of r²SCAN+rVV10 near 300 K on 14 crystals of layers or chains, and none of molecules, it was typically a factor of 1.4 from the measured value, and mostly too high."}, "notes": ["The conductivity is a mean over directions, for the perfect lattice as it is at 0 K, whether or not that survives to this temperature.", "The force constants were fitted to the forces in 78 randomly displaced supercells, with Born charges found by perturbation theory with r²SCAN.", "Across weak bonds the value is the least sure: in three layered crystals, other random supercells moved it by 11 to 24%, and the ratio of the best direction to the worst by up to 37%.", "The strongest bonds set the cubic forces' share, which says little of a loosely held atom.", "The carriers' medians are weighted by the heat that each mode carries, and that of the free path needn't be the product of the other two. These medians follow whichever modes still carry the heat, so more scattering can raise them.", "The carriers' speed along a direction is only its part that way, and the figures that name no direction are of the mean.", "Branches are counted from the lowest at each wavevector.", "The phonons' mesh has 1,445 wavevectors, and a listed mode's share of the heat is that of all its equivalent wavevectors together. The modes nearest Γ also stand for the longer waves that the mesh misses, so their shares, and those of the lowest frequencies, depend on the mesh. The four-phonon rates are sampled at random, so the lifetime and share of a mode that is scattered mostly that way can be far off.", "Tunnelling between branches is in the conductivity, and is left out of the shares of the heat and of the medians.", "The grains' walls are taken to scatter every phonon. The values by axis within one grain have the bulk crystal's tunnelling.", "Wavevectors q are in the reciprocal axes of the conventional cell.", "The remaining notes are on the crystal's structure and ground state.", "The gap in r²SCAN+rVV10 is typically 20 to 30% too narrow, by our tests."], "caution": "Some of these results are doubtful; see the notes after them.", "structure": {"cell": {"a": 3.579, "c": 15.566}, "sites": [["Ga", "4f", "1/3", "2/3", 0.1717], ["S", "4f", "1/3", "2/3", 0.6029]], "relaxed_in": "r²SCAN+rVV10", "starting_structure": "a measured one from the Crystallography Open Database"}, "values": {"conductivity_W_per_m_K": 12, "conductivity_by_axis_W_per_m_K": {"a": 18, "b": 18, "c": 1.4}, "isotopically_pure_conductivity_W_per_m_K": 13, "conductivity_in_100_nm_grains_W_per_m_K": 7.3, "conductivity_by_axis_within_one_100_nm_grain_W_per_m_K": {"a": 11, "b": 11, "c": 0.72}, "frequency_below_which_heat_is_carried_in_100_nm_grains_cm-1": {"50%": 83, "90%": 139}, "percent_of_heat_by_the_lowest_three_branches_in_100_nm_grains": 32, "lattice_thermal_diffusivity_mm2_per_s": 6.6, "isochoric_heat_capacity_MJ_per_m3_K": 1.86, "heat_carriers": {"median_free_path_nm": 63, "median_speed_km_per_s": 2.6, "median_lifetime_ps": 19, "percent_of_heat_capacity_that_carries_half_the_heat": 2.6}, "heat_carriers_along_the_best_direction": {"median_speed_km_per_s": 2.2, "median_lifetime_ps": 19, "percent_of_heat_capacity_that_carries_half_the_heat": 1.7}, "heat_carriers_along_the_worst_direction": {"median_speed_km_per_s": 1.5, "median_lifetime_ps": 44, "percent_of_heat_capacity_that_carries_half_the_heat": 0.1}, "frequency_below_which_heat_is_carried_cm-1": {"50%": 70, "90%": 130}, "percent_of_heat_by_frequency_cm-1": {"0 to 40": 25, "40 to 60": 16, "60 to 80": 16, "80 to 100": 17, "100 to 120": 10, "120 to 140": 8, "140 to 160": 4, "over 160": 2}, "percent_of_heat_by_branch": {"1": 13, "2": 12, "3": 12, "4": 14, "5": 15, "6": 10, "7 to 24": 25}, "modes_that_carry_the_most_heat": [{"branch": 4, "at": "q = (1/17, 0, 1/5)", "equivalent_wavevectors": 12, "frequency_cm-1": 36, "speed_km_per_s": 5.2, "lifetime_ps": 37, "percent_of_heat": 2.8}, {"branch": 2, "at": "q = (1/17, 0, 1/5)", "equivalent_wavevectors": 12, "frequency_cm-1": 22, "speed_km_per_s": 3.1, "lifetime_ps": 97, "percent_of_heat": 2.7}, {"branch": 4, "at": "q = (1/17, 0, 0)", "equivalent_wavevectors": 6, "frequency_cm-1": 35, "speed_km_per_s": 5.4, "lifetime_ps": 52, "percent_of_heat": 2.5}, {"branch": 2, "at": "q = (1/17, 0, 0)", "equivalent_wavevectors": 6, "frequency_cm-1": 21, "speed_km_per_s": 3.2, "lifetime_ps": 130, "percent_of_heat": 2.3}, {"branch": 5, "at": "q = (1/17, 0, 2/5)", "equivalent_wavevectors": 12, "frequency_cm-1": 39, "speed_km_per_s": 4.8, "lifetime_ps": 36, "percent_of_heat": 1.9}, {"branch": 5, "at": "q = (1/17, 1/17, 1/5)", "equivalent_wavevectors": 12, "frequency_cm-1": 59, "speed_km_per_s": 4.6, "lifetime_ps": 28, "percent_of_heat": 1.4}, {"branch": 1, "at": "q = (1/17, 0, 2/5)", "equivalent_wavevectors": 12, "frequency_cm-1": 25, "speed_km_per_s": 2.9, "lifetime_ps": 59, "percent_of_heat": 1.2}, {"branch": 6, "at": "q = (2/17, 1/17, 1/5)", "equivalent_wavevectors": 24, "frequency_cm-1": 83, "speed_km_per_s": 3.5, "lifetime_ps": 19, "percent_of_heat": 1.1}], "heat_capacity_weighted_anharmonic_linewidth_percent_of_frequency": 1.2, "cubic_forces_at_classical_thermal_displacements_percent_of_harmonic": 23, "four_phonon_percent_of_heat_carrying_phonons_scattering": 20, "tunnelling_percent_of_conductivity": 1}, "measured": ["The measured thermal conductivity of the lattice is 10 W/(m K), in the basal plane, at room temperature, on a bulk sample (quoted by Wickramaratne et al., arXiv:1412.2090, 2014).", "Defects scatter too, so a real sample's value tends to lie below a perfect crystal's."], "ground_state": {"method": "r²SCAN+rVV10", "program": "dft", "energy_above_hull_meV_per_atom": 0, "magnetic_order": "none"}, "notes_on_the_results": {"notes": ["The conductivity would be 34% higher without four-phonon scattering, and 12% lower in the relaxation-time approximation.", "Our own correction for the longest sound waves, which phono3py's mesh samples poorly, gives 6% of the conductivity.", "By the fitted force constants, the lowest optical mode at Γ is 23 cm⁻¹, moving the atoms mostly perpendicular to c, with 69% of its kinetic energy on Ga and 31% on S; and the lowest mode of the waves that double the cell, at A, is 15 cm⁻¹, moving the atoms mostly perpendicular to c, with 69% of its kinetic energy on Ga and 31% on S. Under 40 cm⁻¹ the fit can be off by tens of cm⁻¹, and can hide a weak instability.", "A separate calculation of its harmonic spectrum, by frozen waves, found no imaginary mode at its own wavevectors."]}, "run_times": {"this_property": ["Drawing of randomly displaced supercells: 1 s on 4 vCPUs (AMD EPYC).", "r²SCAN+rVV10 single point, 46 runs: from 5 s (40 atoms, 6 k-points) to 21 s (40 atoms, 24 k-points) on 16 vCPUs, summing to 7.0 min.", "r²SCAN+rVV10 single point, 36 runs: from 11 s to 20 s (both of those: 40 atoms, 5 k-points) on 4 vCPUs (AMD EPYC), summing to 9.2 min.", "r²SCAN DFPT permittivity and Born charges with their ground state (8 atoms, 128 k-points, further k-points of its own for the field's response): 23 s on 16 vCPUs (AMD EPYC).", "phono3py and FourPhonon, phonon Boltzmann transport with three-phonon scattering and randomly sampled four-phonon processes, after a fit of force constants to given forces (8 atoms, 1,445 three-phonon q-points): 2.5 min on 16 vCPUs (AMD EPYC).", "Together these used 3.2 vCPU-hours."]}}